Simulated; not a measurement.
{"formula": "YSc2Ga4", "space_group": "Immm", "property": "plasma frequency and Fermi velocity", "method": {"name": "r²SCAN", "program": "The DFT code and BoltzTraP2 26.3.1", "known_error": "In our tests on 28 metals, its plasma frequencies missed the measured ones by 13% in the median and were mostly too high, most of all in the magnets Fe and FeSn, at 1.7 and 2.6 times the measured."}, "notes": ["BoltzTraP2 interpolated the bands from 627 irreducible k-points. The sums over the Fermi surface are at 300 K, without spin–orbit coupling. The plasma frequency is Drude's, unscreened. All electrons are taken to have one mean free path λ, which isn't calculated. Correlations that make electrons heavier are left out."], "values": {"plasma_frequency_eV": 3.19, "rms_fermi_velocity_1e5_m_per_s": 3.62, "resistivity_times_mean_free_path_1e-16_ohm_m2": 18.5, "lowest_plasma_frequency_eV": 2.41, "highest_plasma_frequency_eV": 3.69, "resistivity_times_mean_free_path_along_best_axis_1e-16_ohm_m2": 14.3, "resistivity_times_mean_free_path_along_worst_axis_1e-16_ohm_m2": 29.1}, "structure": {"cell": {"a": 4.078, "b": 4.011, "c": 17.461}, "sites": [["Y", "2a", 0, 0, 0], ["Sc", "4j", 0.5, 0, 0.3143], ["Ga", "4i", 0, 0, 0.4301], ["Ga", "4j", 0.5, 0, 0.1525]], "relaxed_in": "r²SCAN", "starting_structure": "a calculated one from the Alexandria database"}, "ground_state": {"method": "r²SCAN", "program": "dft", "energy_above_hull_meV_per_atom": 12, "magnetic_order": "none"}, "notes_on_the_results": {"notes": ["The plasma frequency is 3.69 eV along b, 3.32 along a and 2.41 along c, with a root mean square of 3.19. On their own k-mesh, these sums have 0.60 states per eV and atom at the Fermi level.", "The resistivity times λ is 14.3 × 10⁻¹⁶ Ω m² along b, 17.3 along a and 29.1 along c, with a harmonic mean of 18.5."]}, "run_times": {"this_property": ["r²SCAN single point with band energies (7 atoms, 320 k-points, bands at 98 k-points): 17 s on 4 vCPUs (AMD EPYC).", "r²SCAN single point with band energies, 4 runs (7 atoms, 320 k-points): from 8 s (bands at 282 k-points) to 12 s (bands at 627 k-points) on 16 vCPUs (AMD EPYC), summing to 43 s.", "BoltzTraP2, band interpolation and Boltzmann transport, 3 runs (7 atoms, 6 bands): from 4 s (98 irreducible k-points) to 6 s (627 irreducible k-points) on 4 vCPUs (AMD EPYC), summing to 15 s.", "Together these used 14 vCPU-minutes."]}}